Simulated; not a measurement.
{"formula": "UPt4Au", "space_group": "F-43m", "property": "surface energy and work function", "of": {"face": "(1 0 0)", "termination": "half a plane of U, with 2 Pt at 0.92 Å beneath it as cut"}, "method": {"name": "r²SCAN on a slab", "program": "dft", "known_error": "In our r²SCAN tests on four faces of Fe and Ni, work functions were 0.25 to 1.0 eV too low, and Fe's mean surface energy matched measurement; other magnets' are untested."}, "notes": ["The slab was started in the crystal's magnetic order, and no other was tried at the face.", "Its f electrons can settle in other orbitals than the crystal's, which isn't checked directly. In our tests that moved a metal's surface energy by about 0.1 J/m², and made an oxide's far too high.", "The surface stress is rough: in our test on one face of a metal, it went from 0.8 to 1.9 N/m with the mesh and the thickness.", "The moments are sizes, for each element's outermost atoms, however deep those lie. Each is within a sphere whose radius is about 0.4 of its atom's shortest bond, so a change in that bond at the face changes the value by that alone.", "The cut leaves half of one plane on each side, and a face that ends in a whole plane can have very different values.", "The cut breaks 21.1 U–Pt (3.10 to 3.17 Å), 14.1 Pt–Au (3.12 to 3.13 Å), 14.1 Pt–Pt (2.65 to 2.66 Å) and 7.0 U–Au (3.24 to 3.27 Å) bonds per nm², for the two new faces together.", "The slab is bare and stoichiometric. A learned potential (PET-OMat) chose its cut and starting positions, from which r²SCAN relaxed it. A reconstruction may have been missed, and no other thickness was tried.", "The values leave out spin–orbit coupling.", "The remaining notes are on the crystal's structure and ground state.", "A partly filled 5f shell has several states in r²SCAN, and a calculation can end in one that is up to 0.1 eV per atom above the lowest, with another gap and another ranking of the magnetic orders. In our tests, r²SCAN's volumes for metals with moments on uranium ran from 4% too small to 7% too large.", "DFT can miss strong correlation in the 5f bands of uranium, so the real states at the Fermi level may be quite different.", "r²SCAN can give a metal moments that are too large, or that the real one lacks, and can choose the wrong order."], "caution": "Some of these results are doubtful; see the notes after them.", "structure": {"cell": {"a": 7.54}, "sites": [["U", "4a", 0, 0, 0], ["Pt", "16e", 0.6245, 0.6245, 0.6245], ["Au", "4c", 0.25, 0.25, 0.25]], "relaxed_in": "r²SCAN", "starting_structure": "a calculated one from the Materials Project", "slab": {"atoms": 72, "thickness_A": 11.3, "surface_cell": {"a": 10.64, "b": 10.68, "gamma": 90.0}}}, "values": {"surface_energy_J_per_m2": 1.72, "work_function_eV": 3.98, "tensile_surface_stress_averaged_over_directions_N_per_m": 2.1, "outer_atoms_move_out_from_slab_middle_A": {"U": -0.46}, "moment_within_spheres_of_topmost_atoms_μB": {"U": 1.97}, "their_moment_within_spheres_in_the_crystal_μB": {"U": 1.98}}, "ground_state": {"method": "r²SCAN", "program": "dft", "energy_above_hull_meV_per_atom": 0, "magnetic_order": "antiferromagnetic"}, "notes_on_the_results": {"notes": ["Those differ slightly, which adds to the error of any difference between the runs, and can by itself fail a check.", "The final run, on a finer mesh than the relaxation's, leaves forces of up to 0.17 eV/Å, so the moves are rough.", "Another cut of this face gives 1.77 J/m².", "The remaining notes are on the crystal's structure and ground state.", "The ground state's moments on uranium are the spins alone, without the orbital moments that spin–orbit coupling brings. The real moments on uranium, and their order, may be quite different, and in many such metals they vanish.", "In its magnetic order, a distortion strains the crystal by up to 0.4% and shifts atoms by up to 0.03 Å, which is averaged out in the structure that is given.", "Spin–orbit coupling takes the ground state's density of states at the Fermi level from 0.52 to 0.65 per eV per atom."]}, "run_times": {"this_property": ["The learned potential PET-OMat, first guess at the structure, which DFT may not use (12 atoms): 7 s on 4 vCPUs (AMD EPYC).", "The learned potential PET-OMat, screening and relaxations of candidate slabs, 3 runs (at most 96 atoms): from 66 s (1 face) to 4.0 min (7 faces) on 16 vCPUs, summing to 6.3 min.", "r²SCAN relaxation in a fixed cell (24 atoms, 49 k-points, spin-polarised, cell with vacuum, 3 steps): 8.3 min on 16 vCPUs (AMD EPYC).", "r²SCAN single point (24 atoms, 121 k-points, spin-polarised, cell with vacuum): 5.3 min on 32 vCPUs (AMD EPYC).", "r²SCAN single point, 5 runs (spin-polarised): from 2.2 min (12 atoms, 968 k-points) to 20 min (48 atoms, 36 k-points, cell with vacuum) on 16 vCPUs (AMD EPYC), summing to 58 min.", "r²SCAN single point, 2 runs (72 atoms, 36 k-points, spin-polarised, cell with vacuum): 24 to 60 min each on 32 vCPUs.", "r²SCAN relaxation in a fixed cell, with its SCF unconverged, 3 runs (28 k-points, spin-polarised, cell with vacuum): from 56 min (36 atoms, 3 steps) to 1.8 h (48 atoms) on 16 vCPUs (AMD EPYC), summing to 3.7 h.", "r²SCAN relaxation in a fixed cell, out of memory (48 atoms, 28 k-points, spin-polarised, cell with vacuum): 6 s on 32 vCPUs (AMD EPYC).", "r²SCAN relaxation in a fixed cell, unfinished (36 atoms, 28 k-points, spin-polarised, cell with vacuum): 5.0 h on 32 vCPUs (AMD EPYC).", "r²SCAN relaxation in a fixed cell, 2 runs (72 atoms, 16 k-points, spin-polarised, cell with vacuum, 5 steps): 7.8 to 29 min each on 32 vCPUs (AMD EPYC).", "r²SCAN relaxation in a fixed cell, 2 runs (48 atoms, 16 k-points, spin-polarised, cell with vacuum): 13 min (11 steps) and 14 min (6 steps) on 16 vCPUs (AMD EPYC).", "Together these used 314 vCPU-hours.", "These runs were for 7 cuts of its faces together."]}}